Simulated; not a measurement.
{"formula": "Ba4IrPt", "space_group": "C2/c", "property": "one free layer's structure and bands, and the energy to peel it off the crystal", "method": {"name": "r²SCAN+rVV10", "program": "dft", "known_error": "In our tests its exfoliation energies lay within the wide scatter of measurements for three crystals and 35% under the one measurement for a fourth, and of gapless layers only graphene has been compared, whose work function it put 0.3 eV too low."}, "notes": ["Energies are for each Å² that the layer has in the crystal.", "The layer's values leave out spin–orbit coupling.", "The layer was relaxed with about 14 Å of vacuum between its images, keeping its symmetry, and wasn't tested for distortions or unstable vibrations. Its cell is converged to about 0.3% by its stress, with any steps made between relaxations in fixed cells.", "The space group and the ground state are the bulk crystal's, as are the sizes of the errors in the later notes, though their warnings about the method hold for the layer too."], "caution": "Some of these results are doubtful; see the notes after them.", "values": {"exfoliation_energy_meV_per_Å2": 32.0, "exfoliation_energy_meV_per_atom": 151, "layer_band_gap_eV": 0.0, "layer_states_at_fermi_level_per_eV_per_atom": 0.68, "layer_work_function_eV": 2.45, "layer_magnetic_order": "none", "layer_thickness_between_outermost_nuclei_Å": 6.68, "layer_strain_when_freed_percent": {"least": -2.2, "greatest": -1.7}, "layer_spacing_in_the_crystal_Å": 8.91, "shortest_contact_between_layers_Å": 4.48}, "structure": {"free_layer": {"layer_group_in_its_standard_setting": "p112/a", "cell": {"a": 7.562, "b": 7.571, "gamma": 107.81}, "columns": ["element", "x", "y", "height_Å"], "atoms": [["Ba", 0.5114, 0.7563, -3.34], ["Ba", 0.9886, 0.2437, -3.34], ["Ba", 0.0001, 0.7568, -0.844], ["Ba", 0.4999, 0.2432, -0.844], ["Ba", 0.5001, 0.7568, 0.844], ["Ba", 0.9999, 0.2432, 0.844], ["Ba", 0.0114, 0.7563, 3.34], ["Ba", 0.4886, 0.2437, 3.34], ["Ir", 0.75, 0.0, -1.474], ["Ir", 0.25, 0.0, 1.474], ["Pt", 0.25, 0.5, -1.367], ["Pt", 0.75, 0.5, 1.367]], "relaxed_in": "r²SCAN+rVV10"}, "bulk_crystal": {"cell": {"a": 9.113, "b": 17.813, "c": 7.703, "beta": 126.19}, "sites": [["Ba", "8f", 0.2411, 0.182, 0.249], ["Ba", "8f", 0.2438, 0.0489, 0.7423], ["Ir", "4e", 0, 0.0806, 0.25], ["Pt", "4e", 0, 0.574, 0.25]], "relaxed_in": "r²SCAN+rVV10", "starting_structure": "a calculated one from the Alexandria database"}}, "ground_state": {"method": "r²SCAN+rVV10", "program": "dft", "energy_above_hull_meV_per_atom": 84, "magnetic_order": "none"}, "notes_on_the_results": {"notes": ["Those differ slightly, which adds to the error of any difference between the runs, and can by itself fail a check.", "The shortest contact between the crystal's layers is Ba–Ba, which may be partly a chemical bond, unlike those in the van der Waals crystals of our tests."]}, "run_times": {"this_property": ["r²SCAN+rVV10 single point, 5 runs (12 atoms, 8×8×8 k-mesh): 19 to 83 s each on 16 vCPUs, summing to 3.5 min.", "r²SCAN+rVV10 single point, 4 runs (12 atoms, 64 k-points, cell with vacuum): from 23 s to 5.6 min (spin-polarised) on 16 vCPUs, summing to 10 min.", "r²SCAN+rVV10 relaxation in a fixed cell, 6 runs (12 atoms, 64 k-points, cell with vacuum): from 75 s (3 steps) to 3.0 min (4 steps) on 16 vCPUs, summing to 13 min.", "r²SCAN+rVV10 single point with band energies (12 atoms, 64 k-points, bands at 110 k-points, cell with vacuum): 68 s on 16 vCPUs (AMD EPYC).", "Together these used 7.4 vCPU-hours."]}}